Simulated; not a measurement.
{"material": "amorphous SiO₂/largely crystalline HfO₂ with an oxide layer of 50% B and 50% Sc", "family": "dipole layers between amorphous silica and largely crystalline hafnia", "design": {"dopant": "B", "codopant": "Sc", "share": 50}, "added_cations_1e14_per_cm2": {"B": 3.63, "Sc": 3.63}, "method": "Learned potentials made this structure. NEP89 quenched the two films, and PET-MAD relaxed them, and then, with every mass set to 25 u, melted the middle of the stack at 5000 K, held it at 3200 K for 4.5 ps, cooled it to 1400 K in 9 ps and then to 100 K, and relaxed it. r²SCAN at 500 eV (PAW, Γ point, dipole correction) then relaxed it for up to 12 steps, towards 0.12 eV/Å. Atoms tagged 0 stayed where the potentials put them, and those tagged 2 moved as one body. The undoped stacks' and crystalline oxides' values were calculated beforehand in the DFT code, with the same PAW files. A threshold shift is the vacuum step of a blank, which is the same stack with a layer of HfO₂, less this stack's.", "check_against_measurements": "This method missed its check: for six elements, differences between mean shifts were 0.32 V off, where 0.25 was allowed and predicting no change gives 0.44. That supports a large change's direction, and not its size. The other quantities are unchecked. No measured shift was compared for B. Measured with Sc alone, in other stacks: −0.05 V for a whole film of its oxide, with fixed charge taken out (Adachi et al., ECS Transactions 11(4), 157, 2007).", "limits": "There is no silicon channel, gate metal or fixed charge, and the layer was put at the interface by hand. The potentials have no explicit long-range electrostatics. PET-MAD's energies favour large dipoles more than r²SCAN's do, so it probably exaggerates differences between layers. The slab's free faces can set its gap. The melt's height is fixed by an assumed volume for each oxide, which the added thickness mostly repeats.", "note": "This is one small glass. Its step scatters from glass to glass by 0.6 to 1.2 V, depending on the layer, so only the mean of many is a prediction. A state's shares are as the DFT code divides it among the atoms, and another division would give other shares.", "zero_of_the_shifts": "The blank only adds HfO₂ to HfO₂, which should shift nothing, yet its vacuum step lies 0.26 ± 0.05 V from that of the stack with no layer, for an unknown cause. So the zero of these shifts is unsure by about that much, and those from the blank were mostly more negative than the measured ones. This layer's mean shift is negative from the blank and positive from the stack with no layer, so the calculation doesn't show which way it moves a threshold.", "threshold_shift_of_all_cells_V": {"mean": -0.208, "standard_error": 0.075, "cells": 126, "mean_from_the_stack_with_no_layer": 0.061}, "r2SCAN": {"vacuum_step_hafnia_less_silica_eV": -2.646, "slab_gap_eV": 3.788, "highest_filled_state_shares": {"Si": 0.04, "O": 0.95, "Hf": 0.0, "Sc": 0.01, "B": 0.0}, "lowest_empty_state_shares": {"Si": 0.0, "O": 0.4, "Hf": 0.6, "Sc": 0.0, "B": 0.0}, "threshold_shift_V": 0.244, "largest_force_left_eV_per_angstrom": 0.138, "dopants": {"B": {"effective_coordination_number": 2.94, "oxygen_bond_angstrom": 1.365, "share_of_its_oxygens_on_Si": 0.36, "share_of_its_oxygens_on_Hf": 0.45}, "Sc": {"effective_coordination_number": 4.41, "oxygen_bond_angstrom": 2.047, "share_of_its_oxygens_on_Si": 0.63, "share_of_its_oxygens_on_Hf": 0.47}}, "Si_O_Si_bridges": 39, "oxygens_on_one_Si": 18, "O_O_bonds": 0}, "structure_from_the_learned_potentials": {"cell_angstrom": [10.5, 10.5, 29.0], "elements": "Si O O O O O Si Si Si O O Si O O O O Si O Si O O Si Si O O O Si O O Si O O Si Si O Si O Si O O Si Si Si O O O O O Si O O O O O O O O O Si O O O Si O Si O Si O O O Si O Hf Hf Hf O O O O O O O O O O O O Hf Hf Hf O O Hf Hf Hf O Hf Hf O Hf Hf O O O O O Hf O O O Hf Hf O Hf O O O Hf O Hf O O O O O O O O Hf O O O O O O Hf Hf Hf O Hf O O O O Sc O Sc O O O B O Sc B O O B O Sc O B O O O", "tags": "11100010111010010101100000010100011110001100100101010010101101101001010122221122211221111112112221212121112211112111221221111222221221212221112211111111111111111111", "positions_angstrom": [[8.029, 5.748, 11.356], [8.894, 5.352, 10.041], [2.756, 7.458, 15.741], [1.648, 9.165, 5.75], [3.771, 7.743, 5.372], [7.476, 1.032, 6.013], [1.152, 3.613, 13.719], [8.667, 5.42, 8.426], [5.134, 5.082, 12.053], [7.381, 1.66, 9.911], [2.503, 0.561, 16.131], [5.131, 8.196, 6.159], [7.877, 9.818, 10.799], [7.151, 5.95, 8.306], [3.136, 3.356, 7.315], [3.106, 0.424, 13.46], [9.757, 3.975, 6.403], [6.537, 5.109, 11.251], [4.71, 3.02, 7.287], [5.018, 8.808, 15.45], [1.938, 4.245, 9.566], [0.182, 9.459, 6.366], [2.316, 7.725, 6.068], [6.136, 0.165, 8.035], [9.752, 8.157, 6.028], [8.655, 4.036, 7.592], [6.038, 0.501, 6.475], [8.886, 1.461, 12.178], [9.465, 2.635, 5.598], [2.344, 4.575, 11.105], [4.958, 1.707, 6.349], [1.26, 6.576, 5.649], [10.224, 6.617, 6.213], [4.068, 8.145, 16.483], [5.846, 0.868, 13.607], [2.74, 1.312, 14.689], [8.483, 9.457, 13.299], [5.891, 5.716, 7.317], [1.317, 1.88, 8.616], [0.708, 3.971, 7.12], [5.861, 1.273, 9.332], [5.554, 1.772, 14.885], [0.189, 0.71, 8.775], [9.818, 6.382, 7.785], [4.577, 6.566, 12.282], [0.458, 9.828, 7.941], [9.933, 0.17, 5.65], [4.009, 2.338, 14.984], [9.016, 1.282, 6.366], [1.372, 3.713, 12.114], [6.062, 6.858, 6.143], [10.084, 0.553, 10.24], [9.345, 1.273, 7.987], [4.539, 5.926, 8.208], [3.694, 7.623, 10.017], [2.402, 7.455, 7.678], [7.977, 7.341, 11.609], [9.585, 5.311, 5.475], [8.512, 0.827, 10.738], [2.138, 6.152, 11.471], [4.741, 8.423, 7.729], [3.105, 8.719, 12.222], [7.596, 8.844, 12.043], [5.104, 2.772, 8.831], [3.311, 7.318, 11.557], [5.697, 9.625, 5.652], [1.774, 3.389, 8.186], [8.772, 5.088, 12.642], [5.662, 4.224, 6.717], [3.932, 4.218, 11.373], [3.788, 7.325, 8.485], [4.969, 0.598, 10.48], [4.385, 4.507, 23.188], [7.885, 9.76, 23.207], [6.135, 1.843, 22.092], [7.885, 0.728, 21.814], [9.714, 9.681, 19.738], [7.709, 10.221, 18.364], [6.137, 8.465, 23.576], [4.386, 3.254, 21.604], [7.889, 8.509, 21.621], [9.815, 6.288, 14.471], [0.125, 8.014, 17.204], [6.133, 5.655, 23.621], [6.132, 0.409, 23.628], [2.79, 4.738, 19.833], [6.142, 2.174, 19.934], [1.398, 9.194, 16.196], [4.225, 3.403, 19.516], [4.23, 8.432, 19.522], [6.132, 7.702, 19.951], [4.385, 0.727, 21.806], [9.085, 7.039, 16.174], [9.555, 0.886, 18.362], [4.384, 9.762, 23.204], [0.885, 0.728, 21.807], [0.885, 4.509, 23.194], [7.862, 3.441, 19.568], [4.387, 8.507, 21.62], [6.164, 1.083, 18.062], [7.884, 4.507, 23.192], [2.818, 1.977, 19.855], [2.635, 0.411, 23.624], [0.788, 5.583, 18.736], [10.239, 2.255, 17.108], [2.572, 7.371, 19.917], [2.637, 7.097, 22.101], [9.632, 3.215, 23.567], [9.37, 2.033, 19.925], [9.107, 4.932, 19.357], [6.464, 5.887, 17.476], [0.979, 8.724, 19.489], [9.638, 8.468, 23.577], [8.014, 8.531, 19.48], [2.675, 4.791, 17.531], [0.931, 10.368, 17.998], [7.886, 5.983, 21.808], [9.634, 1.846, 22.096], [5.994, 0.755, 16.095], [9.636, 7.098, 22.102], [2.637, 5.656, 23.622], [2.605, 9.855, 19.883], [9.841, 7.125, 19.882], [4.885, 10.252, 18.831], [0.404, 9.728, 14.681], [2.636, 3.216, 23.559], [0.88, 3.255, 21.61], [9.636, 0.411, 23.628], [2.635, 1.844, 22.09], [7.884, 3.256, 21.607], [7.792, 2.372, 17.814], [9.635, 5.656, 23.622], [0.887, 5.98, 21.808], [4.398, 2.175, 17.88], [0.885, 8.506, 21.62], [9.651, 0.512, 13.746], [0.885, 9.762, 23.203], [6.136, 7.098, 22.1], [6.134, 3.213, 23.561], [2.979, 0.648, 18.336], [6.112, 4.581, 18.895], [5.302, 5.195, 15.796], [4.386, 5.98, 21.803], [2.635, 8.468, 23.574], [6.642, 9.597, 14.637], [1.29, 2.065, 14.257], [8.838, 3.02, 16.049], [2.176, 4.589, 14.439], [5.48, 4.48, 13.524], [8.612, 1.262, 15.136], [9.539, 5.197, 13.744], [4.802, 7.177, 17.6], [3.172, 5.434, 15.798], [5.765, 4.32, 14.819], [6.113, 8.95, 12.685], [7.899, 7.207, 17.996], [2.068, 5.05, 18.733], [6.444, 3.16, 15.193], [4.473, 10.226, 12.206], [3.159, 9.028, 17.554], [10.108, 5.828, 19.355], [8.084, 5.18, 16.434], [7.767, 8.206, 15.545], [10.085, 3.944, 14.197]]}, "structure_after_r2SCAN": {"cell_angstrom": [10.5, 10.5, 29.0], "elements": "Si O O O O O Si Si Si O O Si O O O O Si O Si O O Si Si O O O Si O O Si O O Si Si O Si O Si O O Si Si Si O O O O O Si O O O O O O O O O Si O O O Si O Si O Si O O O Si O Hf Hf Hf O O O O O O O O O O O O Hf Hf Hf O O Hf Hf Hf O Hf Hf O Hf Hf O O O O O Hf O O O Hf Hf O Hf O O O Hf O Hf O O O O O O O O Hf O O O O O O Hf Hf Hf O Hf O O O O Sc O Sc O O O B O Sc B O O B O Sc O B O O O", "tags": "11100010111010010101100000010100011110001100100101010010101101101001010122221122211221111112112221212121112211112111221221111222221221212221112211111111111111111111", "positions_angstrom": [[7.896, 5.737, 11.306], [8.834, 5.317, 10.051], [2.733, 7.603, 15.528], [1.648, 9.165, 5.75], [3.771, 7.743, 5.372], [7.476, 1.032, 6.013], [0.993, 3.588, 13.574], [8.667, 5.42, 8.426], [4.995, 5.06, 12.022], [7.36, 1.678, 9.895], [2.396, 0.556, 16.052], [5.131, 8.196, 6.159], [7.833, 9.824, 10.748], [7.151, 5.95, 8.306], [3.136, 3.356, 7.315], [3.02, 0.48, 13.374], [9.757, 3.975, 6.403], [6.377, 5.155, 11.191], [4.71, 3.02, 7.287], [5.059, 8.827, 15.448], [1.875, 4.306, 9.513], [0.182, 9.459, 6.366], [2.316, 7.725, 6.068], [6.136, 0.165, 8.035], [9.752, 8.157, 6.028], [8.655, 4.036, 7.592], [6.038, 0.501, 6.475], [8.829, 1.45, 12.155], [9.465, 2.635, 5.598], [2.207, 4.594, 11.062], [4.958, 1.707, 6.349], [1.26, 6.576, 5.649], [10.224, 6.617, 6.213], [4.017, 8.182, 16.4], [5.763, 0.874, 13.56], [2.636, 1.33, 14.62], [8.434, 9.431, 13.227], [5.891, 5.716, 7.317], [1.317, 1.88, 8.616], [0.708, 3.971, 7.12], [5.85, 1.275, 9.314], [5.441, 1.771, 14.832], [0.189, 0.71, 8.775], [9.818, 6.382, 7.785], [4.399, 6.512, 12.384], [0.458, 9.828, 7.941], [9.933, 0.17, 5.65], [3.904, 2.351, 14.944], [9.016, 1.282, 6.366], [1.171, 3.683, 11.965], [6.062, 6.858, 6.143], [10.062, 0.548, 10.235], [9.345, 1.273, 7.987], [4.539, 5.926, 8.208], [3.72, 7.562, 10.038], [2.402, 7.455, 7.678], [7.878, 7.336, 11.52], [9.585, 5.311, 5.475], [8.484, 0.825, 10.7], [2.015, 6.172, 11.433], [4.741, 8.423, 7.729], [3.022, 8.722, 12.188], [7.53, 8.838, 11.974], [5.104, 2.772, 8.831], [3.215, 7.307, 11.551], [5.697, 9.625, 5.652], [1.774, 3.389, 8.186], [8.554, 5.082, 12.641], [5.662, 4.224, 6.717], [3.782, 4.21, 11.354], [3.788, 7.325, 8.485], [4.958, 0.59, 10.461], [4.226, 4.488, 23.127], [7.726, 9.741, 23.145], [5.975, 1.824, 22.03], [7.726, 0.709, 21.753], [9.572, 9.636, 19.648], [7.559, 10.171, 18.303], [5.977, 8.446, 23.514], [4.227, 3.235, 21.542], [7.729, 8.49, 21.56], [9.679, 6.249, 14.438], [0.069, 7.984, 17.163], [5.973, 5.636, 23.56], [5.972, 0.39, 23.566], [2.811, 4.715, 19.15], [6.018, 2.113, 19.877], [1.326, 9.181, 16.108], [4.134, 3.333, 19.451], [4.078, 8.386, 19.445], [5.981, 7.658, 19.9], [4.226, 0.708, 21.745], [9.011, 7.012, 16.158], [9.412, 0.844, 18.279], [4.225, 9.743, 23.142], [0.725, 0.709, 21.746], [0.725, 4.49, 23.133], [7.733, 3.383, 19.498], [4.228, 8.488, 21.559], [6.028, 1.021, 18.01], [7.724, 4.488, 23.131], [2.678, 1.954, 19.818], [2.475, 0.392, 23.563], [0.613, 5.609, 18.708], [10.092, 2.234, 17.043], [2.426, 7.322, 19.865], [2.477, 7.078, 22.04], [9.472, 3.196, 23.506], [9.228, 1.974, 19.861], [8.95, 4.89, 19.314], [6.33, 5.829, 17.398], [0.823, 8.675, 19.394], [9.478, 8.449, 23.516], [7.856, 8.488, 19.41], [2.106, 5.144, 16.963], [0.808, 10.354, 17.927], [7.726, 5.964, 21.747], [9.475, 1.827, 22.034], [5.873, 0.768, 16.048], [9.477, 7.08, 22.041], [2.477, 5.637, 23.56], [2.448, 9.802, 19.808], [9.651, 7.098, 19.835], [4.747, 10.22, 18.807], [0.355, 9.686, 14.584], [2.477, 3.197, 23.498], [0.721, 3.236, 21.548], [9.477, 0.392, 23.567], [2.476, 1.826, 22.029], [7.725, 3.237, 21.545], [7.66, 2.309, 17.753], [9.475, 5.637, 23.56], [0.727, 5.961, 21.746], [4.256, 2.136, 17.828], [0.726, 8.487, 21.559], [9.592, 0.481, 13.693], [0.726, 9.743, 23.141], [5.976, 7.079, 22.039], [5.974, 3.194, 23.5], [2.83, 0.622, 18.296], [5.995, 4.52, 18.82], [5.199, 5.19, 15.693], [4.227, 5.962, 21.742], [2.476, 8.449, 23.513], [6.652, 9.645, 14.586], [1.179, 2.072, 14.186], [8.683, 2.973, 15.973], [2.062, 4.603, 14.157], [5.372, 4.385, 13.452], [8.492, 1.154, 15.092], [9.376, 5.172, 13.701], [4.69, 7.16, 17.512], [3.072, 5.567, 15.401], [5.672, 4.293, 14.748], [6.061, 8.954, 12.651], [7.748, 7.171, 17.926], [1.848, 5.148, 18.284], [6.355, 3.143, 15.148], [4.408, 10.223, 12.164], [3.07, 9.016, 17.479], [9.93, 5.807, 19.298], [7.954, 5.136, 16.381], [7.822, 8.298, 15.535], [9.95, 3.914, 14.113]]}, "run_times": ["melt and quench of 2 cells with the learned potential PET-MAD, 64 runs (164 atoms): 2,344 to 6,112 s each on 4 vCPUs (AMD EPYC, Intel Xeon).", "r²SCAN relaxation, 128 runs (164 atoms): 100 to 1,274 s each on 16 vCPUs (AMD EPYC, Intel Xeon).", "HSE06 single point, 4 runs (164 atoms): 484 to 896 s each on 16 vCPUs (AMD EPYC, Intel Xeon)."]}